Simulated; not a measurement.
{"formula": "BaSe2O5", "space_group": "C2/c", "property": "electric field gradients and quadrupole couplings", "method": {"name": "r²SCAN+rVV10", "program": "dft", "known_error": "In our tests on 74 crystals, 83 quadrupole couplings of various elements lay typically 10% from the measured ones, and within 25% four times in five, though small ones can be far off."}, "notes": ["The gradients are for atoms at rest. Vzz is the tensor's principal value of largest size. A coupling is the size of eQVzz/h, for the isotope's tabulated quadrupole moment Q (Stone, IAEA, INDC(NDS)-0833, 2021). A site's number counts its element's sites in the structure's order.", "The remaining notes are on the crystal's structure and ground state.", "The gap in r²SCAN+rVV10 is typically 20 to 30% too narrow, by our tests."], "caution": "The crystal's structure or ground state is in some doubt; see the notes after the results.", "values": {"sites": {"Ba": {"Vzz_1e21_V_per_m2": 7.56, "asymmetry": 0.76, "isotope": "137Ba", "quadrupole_coupling_size_MHz": 43.2, "highest_NQR_line_MHz": 23.5}, "Se": {"Vzz_1e21_V_per_m2": -38.6, "asymmetry": 0.61}, "O1": {"Vzz_1e21_V_per_m2": 15.4, "asymmetry": 0.47, "Vzz_axis": "at 22° to its shortest bond (to Se)", "isotope": "17O", "quadrupole_coupling_size_MHz": 9.53, "highest_NQR_line_MHz": 2.75}, "O2": {"Vzz_1e21_V_per_m2": 13.6, "asymmetry": 0.22, "Vzz_axis": "towards a neighbouring Se", "isotope": "17O", "quadrupole_coupling_size_MHz": 8.45, "highest_NQR_line_MHz": 2.51}, "O3": {"Vzz_1e21_V_per_m2": 13.3, "asymmetry": 0.16, "Vzz_axis": "towards a neighbouring Se", "isotope": "17O", "quadrupole_coupling_size_MHz": 8.22, "highest_NQR_line_MHz": 2.45}}}, "structure": {"cell": {"a": 15.068, "b": 4.818, "c": 9.208, "beta": 129.17}, "sites": [["Ba", "4a", 0, 0, 0], ["Se", "8f", 0.1468, 0.4893, 0.3687], ["O", "4e", 0, 0.635, 0.25], ["O", "8f", 0.1279, 0.1516, 0.386], ["O", "8f", 0.1386, 0.5026, 0.1802]], "relaxed_in": "r²SCAN+rVV10", "starting_structure": "a calculated one from the Open Quantum Materials Database"}, "ground_state": {"method": "r²SCAN+rVV10", "program": "dft", "energy_above_hull_meV_per_atom": 50, "magnetic_order": "none"}, "notes_on_the_results": {"notes": ["By Löwdin's projections, O1's p orbital along the axis of Vzz holds 1.36 electrons, and the two across it 1.77 each on average; O2's p orbital along the axis of Vzz holds 1.40 electrons, and the two across it 1.77 each on average; O3's p orbital along the axis of Vzz holds 1.40 electrons, and the two across it 1.77 each on average. These counts move charge from anions to cations, so they compare only between sites with like neighbours, and to about 0.03 electron. In our tests such counts followed large changes of a gradient, but not always those of about 10%.", "The remaining notes are on the crystal's structure and ground state.", "The crystal lies 50 meV per atom above another structure of this formula, one from the Materials Project in space group P2_1/c."]}, "run_times": {"this_property": ["r²SCAN+rVV10 single point with electric field gradients (16 atoms, 160 k-points): 8 s on 16 vCPUs (AMD EPYC).", "r²SCAN+rVV10 single point (16 atoms, 160 k-points): 11 s on 16 vCPUs (AMD EPYC).", "Together these used 5.1 vCPU-minutes."]}}